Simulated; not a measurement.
{"formula": "Ti2RhIrAs2", "space_group": "Pm", "property": "point defect", "of": {"defect": "Te on As's site", "site": ["As", "1a", 0.3745, 0, 0.1239]}, "method": {"name": "r²SCAN supercell at one k-point, searched from several starting structures in PBEsol, corrected for its size, and set against HSE06's band edges", "program": "VASP 6.6.1, with our DFT code for the band edges and the permittivity, and pydefect 0.10.1 for the correction"}, "notes": ["Only the nearest neighbours are listed, so longer bonds may be left out.", "The remaining notes are on the crystal's structure and ground state.", "The gap in r²SCAN is typically 20 to 30% too narrow, by our tests."], "values": {"host_band_gap_eV": 1.73, "stable_charges": [1, 0], "further_charges_may_be_stable": true, "transition_levels": [{"charges": "+1/0", "above_valence_band_eV": 1.71, "below_conduction_band_eV": 0.01, "kind": "shallow donor"}], "formation_energy_with_fermi_level_at_valence_band_top_eV": {"+1": -0.31, "0": 1.41}, "formation_energy_with_fermi_level_in_mid_gap_eV": 0.56, "growth_for_these_energies": {"favours_the_defect": "most", "chemical_potentials_from_elements_at_0_K_eV": {"Te": -0.52, "As": -0.9}, "in_equilibrium_with": ["solid Ti₃Rh₂IrAs₃ from our own calculations", "solid Ti₃Ir₅ from Alexandria", "solid TiIr₃ from the Materials Project", "solid TiTe₂ from the Materials Project"]}}, "structure": {"cell": {"a": 7.2, "b": 4.158, "c": 13.784, "beta": 100.03}, "sites": [["Ti", "1a", 0, 0, 0], ["Ti", "1a", 0.2481, 0, 0.7498], ["Ti", "1a", 0.4985, 0, 0.5006], ["Ti", "1a", 0.7496, 0, 0.2486], ["Ti", "1b", 0.0017, 0.5, 0.5008], ["Ti", "1b", 0.2491, 0.5, 0.2484], ["Ti", "1b", 0.4999, 0.5, 0.0008], ["Ti", "1b", 0.7517, 0.5, 0.751], ["Rh", "1a", 0.187, 0, 0.5628], ["Rh", "1a", 0.6875, 0, 0.0615], ["Rh", "1a", 0.9373, 0, 0.8132], ["Rh", "1b", 0.1865, 0.5, 0.0616], ["Ir", "1a", 0.4375, 0, 0.3124], ["Ir", "1b", 0.4377, 0.5, 0.813], ["Ir", "1b", 0.688, 0.5, 0.5627], ["Ir", "1b", 0.9373, 0.5, 0.3127], ["As", "1a", 0.1251, 0, 0.3755], ["As", "1a", 0.3745, 0, 0.1239], ["As", "1a", 0.6256, 0, 0.8752], ["As", "1a", 0.8759, 0, 0.6259], ["As", "1b", 0.1239, 0.5, 0.875], ["As", "1b", 0.374, 0.5, 0.625], ["As", "1b", 0.6247, 0.5, 0.375], ["As", "1b", 0.8744, 0.5, 0.1241]], "relaxed_in": "r²SCAN", "starting_structure": "a calculated one from the Open Quantum Materials Database"}, "ground_state": {"method": "r²SCAN", "program": "our DFT code", "energy_above_hull_meV_per_atom": 0, "magnetic_order": "none"}, "notes_on_the_results": {"notes": ["Charges from +1 to −1 were calculated, in a supercell of 96 atoms whose images lie 11.0 Å apart. There, at one mean-value k-point, away from Γ, VASP relaxed ten defect structures with PBEsol, and then, with r²SCAN, the best at each charge that the defect held. A relaxation stops, often at its first step in the second functional, once it is predicted to gain under 4 meV more in the first or 8 meV in the second, and that gain is counted. One that runs out of steps may have up to 50 meV left. The size correction (after Kumagai and Oba) uses a static permittivity of 24. Of three sites it is on the one that is lowest at a charge of +1, by 0.01 and 0.15 eV in PBEsol. Its other charges were started only there, and on another site its levels may differ. Of the eight sites that As has, only three were calculated.", "Aligned by the mean electrostatic potential, HSE06's valence-band top lies 0.23 eV below r²SCAN's, and its conduction-band bottom 0.38 eV above r²SCAN's, whose gap is 1.12 eV with the supercell's settings. These values leave out spin–orbit coupling, which narrows the ground state's gap by 0.10 eV. Unless it is said below, a deep level stays put while those edges move, so its depth changes by that edge's shift.", "The level (+1/0) is shallow: no deeper state of its electron was found by a search that began in PBEsol, and a hydrogen-like model with a calculated band mass of 0.67 free-electron masses binds it by roughly 0.015 eV.", "At a charge of +1, it has 3 Rh at 2.60 Å, 1 Ir at 2.62 Å and 6 Ti at 2.99 Å, where As had 3 Rh at 2.55 Å, 1 Ir at 2.56 Å and 6 Ti at 2.93 Å.", "This method can miss carriers that trap themselves on low-spin Co in its oxides, so it may miss one on Ir and Rh here, and a shallow level may in truth be deep. At a charge of −1 the extra electrons spread widely from each of the search's usual starting structures that settled in PBEsol, whose conduction band lies too low. So three distorted starting structures were relaxed again at a k-point where that band lies 0.06 eV higher. None gave a settled structure with those electrons localised in the gap. A DX centre isn't ruled out.", "With the Fermi level less than 0.31 eV above the valence-band top its energy is below zero, so it would form until it had pushed the Fermi level back."], "on_the_method": {"known_error": "Twenty donors' levels were 0.15 eV from measured ones on average, but the seven deeper than 0.1 eV were 0.4 off and the worst 1.4; formation energies were 0.5 eV off for Schottky and Frenkel pairs, nearly all in halides, and a like calculation of neutral oxygen vacancies was 0.8 eV off."}}, "run_times": {"this_property": ["Our DFT code, r²SCAN single point (24 atoms, 30 k-points): 29 s on 4 vCPUs (AMD EPYC).", "Our DFT code, HSE06 single point with band energies (24 atoms, 40 k-points, bands at 4 k-points): 4.5 min on 32 vCPUs (AMD EPYC).", "Our DFT code, r²SCAN single point with band energies (24 atoms, 48 k-points, bands at 4 k-points): 16 s on 16 vCPUs (AMD EPYC).", "Our DFT code, r²SCAN DFPT Γ-point phonons, permittivity and Born charges with their ground state (24 atoms, 70 k-points, further k-points of its own for the field's response): 5.5 min on 16 vCPUs (AMD EPYC).", "pydefect, finite-size charge corrections, 9 runs: 2 to 4 s each on 4 vCPUs (Intel Xeon), summing to 27 s.", "Its runs, timed or not, include those on the perfect crystal, and any on an element, but not those behind its hull of competing phases."]}}